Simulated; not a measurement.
{"formula": "SrCaPd2Ga2", "space_group": "P-3m1", "property": "electric field gradients and quadrupole couplings", "method": {"name": "r²SCAN", "program": "our DFT code", "known_error": "In our tests on 74 crystals, 83 quadrupole couplings of various elements lay typically 10% from the measured ones, and within 25% four times in five, though small ones can be far off."}, "notes": ["The gradients are for atoms at rest. Vzz is the tensor's principal value of largest size. A coupling is the size of eQVzz/h, for the isotope's tabulated quadrupole moment Q (Stone, IAEA, INDC(NDS)-0833, 2021).", "The gradient at Pd is what is left of large parts that cancel. In our repeats of gradients over 0.3 × 10²¹ V/m² that passed our other checks, our DFT code's and VASP's sizes differed by over a quarter at 3 of 36 sites of Pd and 12 of 55 of Pt."], "caution": "Some of these results are doubtful; see the notes after them.", "structure": {"cell": {"a": 4.368, "c": 8.274}, "sites": [["Sr", "1a", 0, 0, 0], ["Ca", "1b", 0, 0, 0.5], ["Pd", "2d", "1/3", "2/3", 0.2736], ["Ga", "2d", "1/3", "2/3", 0.7279]], "relaxed_in": "r²SCAN", "starting_structure": "a calculated one from the Alexandria database"}, "values": {"sites": {"Sr": {"Vzz_1e21_V_per_m2": -4.49, "asymmetry": 0.0, "isotope": "87Sr", "quadrupole_coupling_size_MHz": 33.1, "highest_NQR_line_MHz": 5.52}, "Ca": {"Vzz_1e21_V_per_m2": -0.89, "asymmetry": 0.0, "isotope": "43Ca", "quadrupole_coupling_size_MHz": 0.876, "highest_NQR_line_MHz": 0.188}, "Pd": {"Vzz_1e21_V_per_m2": 6.19, "asymmetry": 0.0, "isotope": "105Pd", "quadrupole_coupling_size_MHz": 98.8, "highest_NQR_line_MHz": 29.6}, "Ga": {"Vzz_1e21_V_per_m2": 12.1, "asymmetry": 0.0, "Vzz_axis": "along c", "isotope": "69Ga", "quadrupole_coupling_size_MHz": 49.9, "highest_NQR_line_MHz": 25.0}}}, "ground_state": {"method": "r²SCAN", "program": "our DFT code", "energy_above_hull_meV_per_atom": 48, "magnetic_order": "none"}, "notes_on_the_results": {"notes": ["By Löwdin's projections, Ga's p orbital along the axis of Vzz holds 0.65 electrons, and the two across it 0.80 each on average. These counts move charge from anions to cations, so they compare only between sites with like neighbours, and to about 0.03 electron. In our tests an imbalance of under 0.2 electron followed the gradient poorly.", "At Sr, Ca and Pd, a coarser mesh of k-points may change the gradient by up to a quarter, or by 0.04 × 10²¹ V/m² where it is small."]}, "run_times": {"this_property": ["Our DFT code, r²SCAN single point with electric field gradients (6 atoms, 3,630 k-points): 11 s on 16 vCPUs (AMD EPYC).", "Our DFT code, r²SCAN single point with electric field gradients (6 atoms, 1,800 k-points): 23 s on 4 vCPUs (AMD EPYC).", "Our DFT code, r²SCAN single point (6 atoms, 726 k-points): 18 s on 4 vCPUs (AMD EPYC).", "Together these used 5.7 vCPU-minutes."]}}